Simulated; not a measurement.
{"formula": "BaPdGa3", "space_group": "Cmcm", "property": "electric field gradients and quadrupole couplings", "method": {"name": "r²SCAN", "program": "our DFT code", "known_error": "In our tests on 74 crystals, 83 quadrupole couplings of various elements lay typically 10% from the measured ones, and within 25% four times in five, though small ones can be far off."}, "notes": ["The gradients are for atoms at rest. Vzz is the tensor's principal value of largest size. A coupling is the size of eQVzz/h, for the isotope's tabulated quadrupole moment Q (Stone, IAEA, INDC(NDS)-0833, 2021). A site's number counts its element's sites in the structure's order.", "The gradient at Pd is what is left of large parts that cancel. In our repeats of gradients over 0.3 × 10²¹ V/m² that passed our other checks, our DFT code's and VASP's sizes differed by over a quarter at 3 of 36 sites of Pd and 12 of 55 of Pt."], "caution": "Some of these results are doubtful; see the notes after them.", "values": {"sites": {"Ba": {"Vzz_1e21_V_per_m2": 2.59, "asymmetry": 0.14, "isotope": "137Ba", "quadrupole_coupling_size_MHz": 14.8, "highest_NQR_line_MHz": 7.41}, "Pd": {"Vzz_1e21_V_per_m2": 5.16, "asymmetry": 0.33, "isotope": "105Pd", "quadrupole_coupling_size_MHz": 82.3, "highest_NQR_line_MHz": 24.2}, "Ga1": {"Vzz_1e21_V_per_m2": 1.63, "asymmetry": 0.12, "Vzz_axis": "along a", "isotope": "69Ga", "quadrupole_coupling_size_MHz": 6.75, "highest_NQR_line_MHz": 3.38}, "Ga2": {"Vzz_1e21_V_per_m2": -2.59, "asymmetry": 0.81, "Vzz_axis": "at 71° to its shortest bond (to Pd)", "isotope": "69Ga", "quadrupole_coupling_size_MHz": 10.7, "highest_NQR_line_MHz": 5.92}}}, "structure": {"cell": {"a": 6.555, "b": 10.714, "c": 6.175}, "sites": [["Ba", "4c", 0, 0.2373, 0.25], ["Pd", "4c", 0, 0.8968, 0.25], ["Ga", "4c", 0, 0.6512, 0.25], ["Ga", "8e", 0.2722, 0, 0]], "relaxed_in": "r²SCAN", "starting_structure": "a guess, made by putting other elements into another crystal's structure, and relaxing or resizing it with learned potentials"}, "ground_state": {"method": "r²SCAN", "program": "our DFT code", "energy_above_hull_meV_per_atom": 5, "magnetic_order": "none"}, "notes_on_the_results": {"notes": ["By Löwdin's projections, Ga1's p orbital along the axis of Vzz holds 0.69 electrons, and the two across it 0.72 each on average; Ga2's p orbital along the axis of Vzz holds 0.71 electrons, and the two across it 0.64 each on average. These counts move charge from anions to cations, so they compare only between sites with like neighbours, and to about 0.03 electron. In our tests an imbalance of under 0.2 electron followed the gradient poorly.", "At Ba and Pd, a coarser mesh of k-points may change the gradient by up to a quarter, or by 0.04 × 10²¹ V/m² where it is small.", "Where the asymmetry is near 1, Vzz's sign and axis say little."]}, "run_times": {"this_property": ["Our DFT code, r²SCAN single point with electric field gradients, 2 runs (10 atoms): 16 s (900 k-points) and 29 s (1,792 k-points) on 16 vCPUs (AMD EPYC).", "Our DFT code, r²SCAN single point (10 atoms, 384 k-points): 46 s on 4 vCPUs (AMD EPYC).", "Together these used 15 vCPU-minutes."]}}